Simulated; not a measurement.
{"formula": "TaBO4", "space_group": "I4_1/amd", "property": "elastic stiffness", "method": {"name": "r²SCAN, from the stresses under strains of about 1% with the atoms relaxed, at 0 K", "program": "dft", "known_error": "In our tests of r²SCAN on semiconductors and insulators without moments, the bulk modulus was typically 6% from the measured one (167 crystals), and the shear modulus 4%, mostly too high (57)."}, "notes": ["The constants are the independent ones, in Voigt's notation, with x along a and y in the plane of a and b.", "The first three moduli are a polycrystal's, as Hill's means of Reuss's and Voigt's bounds, and they give the sound speeds and the Debye temperature. The hydrostatic bulk modulus is a single crystal's, in the limit of zero pressure. The minimum conductivity is Cahill's estimate of what vibrations alone would carry in the same solid fully disordered, at high temperature, and isn't the crystal's.", "An elastically stable crystal can still have unstable vibrations.", "The values leave out spin–orbit coupling.", "The remaining notes are on the crystal's structure and ground state.", "In a wide-gap oxide of Ti, V, Nb, Ta, Mo or W, the gap in r²SCAN is typically 0 to 15% below the measured edge of absorption, by our tests."], "values": {"bulk_modulus_GPa": 299, "shear_modulus_GPa": 171, "young_modulus_GPa": 432, "poisson_ratio": 0.26, "elastically_stable": true, "elastic_constants_GPa": {"C11": 600, "C12": 43.1, "C13": 195, "C33": 670, "C44": 171, "C66": 93.0}, "density_g_per_cm3": 8.0, "hydrostatic_bulk_modulus_GPa": 295, "bulk_modulus_bounds_GPa": [295, 304], "shear_modulus_bounds_GPa": [160, 183], "universal_anisotropy_index": 0.73, "bulk_over_shear_modulus": 1.75, "young_moduli_along_x_y_z_GPa": [542, 542, 551], "linear_compressibilities_along_x_y_z_per_TPa": [1.34, 1.34, 0.71], "longitudinal_sound_speed_km_per_s": 8.12, "transverse_sound_speed_km_per_s": 4.63, "mean_sound_speed_km_per_s": 5.14, "debye_temperature_K": 741, "minimum_lattice_thermal_conductivity_W_per_m_K": 2.3}, "measured": ["Measured: density 7.86 g/cm³ (behierite)."], "structure": {"origin_choice": 2, "cell": {"a": 6.223, "c": 5.481}, "sites": [["Ta", "4a", 0, 0.75, 0.125], ["B", "4b", 0, 0.25, 0.375], ["O", "16h", 0, 0.0715, 0.1997]], "relaxed_in": "r²SCAN", "starting_structure": "a measured one from the Crystallography Open Database"}, "ground_state": {"method": "r²SCAN", "program": "dft", "energy_above_hull_meV_per_atom": 0, "magnetic_order": "none"}, "run_times": {"this_property": ["r²SCAN relaxation in a fixed cell for the elastic constants, 2 runs (12 atoms, 192 k-points, 6 steps): 18 to 29 s each on 16 vCPUs (AMD EPYC).", "r²SCAN relaxation in a fixed cell for the elastic constants, 2 runs (12 atoms, 192 k-points, 4 steps): 22 s each on 4 vCPUs (AMD EPYC).", "Together these used 15 vCPU-minutes."]}}